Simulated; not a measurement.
{"formula": "SiC", "crystal": "4H-SiC", "space_group": "P6_3mc", "property": "how much a point defect lowers the lattice thermal conductivity", "of": {"defect": "O on C's site", "site": "2b (0.3333, 0.6667, 0.4381)", "charge": 0, "unpaired_electrons": 0, "guest's_distance_from_that_site_in_r²SCAN_Å": 0.73, "masses_amu": {"O": 16.0, "C": 12.0}, "1e20_per_cm3_as_percent_of_the_atoms": 0.1}, "series": ["Defects on C's site in 4H-SiC, at a charge of 0, as scatterers of heat", "O on C's site in 4H-SiC, at each charge, as a scatterer of heat", "O on C's site in different crystals, at a charge of 0, as a scatterer of heat"], "method": {"programs": "VASP 6.6.1 for the forces, phono3py 4.13 for three-phonon scattering and the Boltzmann equation, FourPhonon 1.3 for four-phonon scattering, and our own scripts for the sum over the three lowest branches, isotope scattering (by Tamura's formula), relaxations, force constants and T-matrix", "steps": ["The defect's spin and starting structure were taken from a separate search of ours in VASP, among several structures. By that search's energies in r²SCAN, set against HSE06's band edges, this is its stable charge for Fermi levels from 2.64 to 3.14 eV above the valence-band top, in a gap of 3.14 eV.", "It was relaxed in r²SCAN in supercells of 72 and 256 sites, and from r²SCAN's structure in HSE06 and in PBEsol in 72, each at that method's own lattice constants. Since one k-point can distort a defect in the small supercell, r²SCAN relaxed it there with 3 symmetric ones, and the force that one alone then leaves was taken out of the other two methods' relaxations. Its distances and stretching constants are given for the large supercell in r²SCAN, and for the small one in the other two.", "In each of those, force constants were calculated for the guest and its first neighbours, and for any far-moved or spin-bearing atoms and their neighbours, by moves of ±0.02 Å, with symmetry used for equivalent atoms. In r²SCAN's small supercell that was done for the nearest 20 atoms, out to about the second neighbours, and every method takes the outer ones' part from there. HSE06 and PBEsol take the change from the small supercell to the large one from r²SCAN. Further out, to about 8 Å, the change in the force constants comes from the defect's strain and the pure crystal's third-order constants.", "Each phonon's rate of scattering is the T-matrix's, which holds to all orders for one defect in an endless crystal (after Mingo and others, 2010). It's averaged over the defect's orientations, multiplied by the concentration, and added to the phonon's other rates. A rate that is given for a frequency is a weighted mean over the phonons within about 12% of it, each scaled to it as the fourth power (or within about 20% and as the square, for the pure crystal's). So near a sharp resonance it can be far from the rate at that very frequency. Mass and bonds interfere, so their separate parts don't add up to the whole. A resonance here is a frequency at which one scattering channel's phase shift rises through an odd multiple of π/2, where that channel scatters as strongly as it can. It may be sharp or very broad, and is counted only if the shift goes on by at least 0.1π before it falls back. The shifts are found with the crystal's spectrum smoothed over about 0.2% of its highest frequency, so a resonance that needs a sharper feature of that spectrum, such as a flat band's edge, isn't counted. In 200 tests on coarser grids of frequencies and wavevectors, 96% gave the same result within 3%. In the others the lowest resonance moved by up to 60%, or was found on only one grid.", "The pure crystal was relaxed in each method, at 0 K and with no thermal expansion. HSE06's was relaxed in r²SCAN with the hybrid's change in the forces and stress added, as found in a supercell of 72 atoms.", "Its harmonic force constants come from moving each atom by ±0.02 Å, in r²SCAN in a supercell of 256 atoms. HSE06's and PBEsol's are those, plus the method's own difference from r²SCAN in 72 atoms. Each supercell has one k-point, away from Γ, and a cutoff of 420 eV. The dipoles' long-range part has VASP's Born charges in PBEsol, and the electronic permittivity in r²SCAN from our DFT code. It's multiplied by 1.02 in HSE06 and 0.92 in PBEsol, as fitted to their distant force constants.", "Its third- and fourth-order constants were fitted to the forces in small, randomly shaken supercells, in r²SCAN and in PBEsol. HSE06 has no fit of its own. It takes r²SCAN's, with the third order multiplied by 1.03, the ratio of the two methods' cubic forces in one shaken supercell.", "The conductivity is the lattice's alone, with three-phonon, four-phonon and natural isotope scattering, and is a mean over directions unless one is named. Relaxation times were summed over a mesh of 3,703 wavevectors, except in the three lowest branches, which our own script summed over 6,000 distinct ones that crowd towards Γ. There the three- and four-phonon rates are interpolated, with the three-phonon ones near Γ calculated on meshes two and four times as fine. For longer waves than were calculated, both are taken to fall as the square of the frequency. What the full solution of the Boltzmann equation adds to the relaxation times' result was taken from a mesh of 1,125 wavevectors, and the tunnelling between branches was added."], "known_error": "This method missed our pass mark against measurements at 300 K. For 11 impurities that give few free carriers, r²SCAN's added thermal resistivity is typically off by a factor of 1.6, either way, where the mark was 1.5. The worst three are off by 2.5 to 3, and the conductivity itself typically by 22%. Of 21 pairs of their samples that differ clearly, 15 are in the right order. A twelfth impurity gave no result. The change in the force constants is cut off beyond the nearest atoms, in every method alike. Against r²SCAN's own forces for a frozen sound wave, on ten dopants, that put the bonds' part of the scattering off by about 10% in the middle of the acoustic band, and by a typical factor of 1.5 (2.7 at worst) at the lowest frequencies tested, either way. Against published calculations of 12 defects, r²SCAN's added resistivity is within 40% for nine. For three shallow dopants it's about two to four times smaller than theirs, which we haven't explained."}, "results": {"r²SCAN": {"mean_conductivity_at_300_K_W_per_m_K": {"pure": 412, "1e17 per cm³": 409, "1e18 per cm³": 385, "1e19 per cm³": 282, "1e20 per cm³": 109, "1e21 per cm³": 26.7}, "defects_per_cm3_that_lower_it_by": {"a tenth": 1.7e+18, "half": 2.7e+19}, "with_1e20_defects_per_cm3": {"fall_at_300_K_percent": 74, "added_thermal_resistivity_at_300_K_m_K_per_kW": 6.8, "conductivity_at_300_K_with_part_of_the_scattering_W_per_m_K": {"the change of mass alone": 408, "the change of the bonds alone": 109}, "other_conductivities_W_per_m_K": {"across c, at 300 K": {"pure": 438, "with_defects": 111}, "along c, at 300 K": {"pure": 360, "with_defects": 105}, "at 200 K": {"pure": 898, "with_defects": 140}, "at 400 K": {"pure": 260, "with_defects": 92.0}, "at 600 K": {"pure": 150, "with_defects": 71.4}, "with boundaries that limit free paths to 20 nm, at 300 K": {"pure": 32.1, "with_defects": 24.4}, "with boundaries that limit free paths to 100 nm, at 300 K": {"pure": 93.8, "with_defects": 49.1}, "with boundaries that limit free paths to 1000 nm, at 300 K": {"pure": 233, "with_defects": 72.4}}, "below_which_half_of_the_heat_is_carried_by_relaxation_times_at_300_K": {"frequency_THz": {"pure": 5.1}, "free_path_nm": {"pure": 700}}, "mean_scattering_rates_of_phonons_at_300_K_per_ns": {"2 THz": {"by_the_defects": 19, "by_their_mass_alone": 0.0014, "by_their_bonds_alone": 16, "in_the_pure_crystal": 1.9}, "3 THz": {"by_the_defects": 460, "by_their_mass_alone": 0.0073, "by_their_bonds_alone": 550, "in_the_pure_crystal": 6.6}, "4 THz": {"by_the_defects": 58, "by_their_mass_alone": 0.024, "in_the_pure_crystal": 6.6}, "6 THz": {"by_the_defects": 100, "by_their_mass_alone": 0.13, "by_their_bonds_alone": 95, "in_the_pure_crystal": 22}, "8 THz": {"by_the_defects": 110, "by_their_mass_alone": 0.69, "by_their_bonds_alone": 110, "in_the_pure_crystal": 30}, "12 THz": {"by_the_defects": 97, "by_their_mass_alone": 0.82, "by_their_bonds_alone": 99, "in_the_pure_crystal": 100}}}, "lowest_resonance": {"frequency_THz": 2.8}, "the_guest's_neighbours": [{"to": "1 Si", "distance_Å": 1.72, "stretching_constant_eV_per_Å2": 11.7}, {"to": "1 Si", "distance_Å": 1.75, "stretching_constant_eV_per_Å2": 8.6}, {"to": "1 Si", "distance_Å": 1.99, "stretching_constant_eV_per_Å2": -1.1}, {"to": "1 Si", "stretching_constant_eV_per_Å2": 2.8}], "C's_neighbours_in_the_pure_crystal": [{"to": "3 Si", "distance_Å": 1.88, "stretching_constant_eV_per_Å2": 10.3}, {"to": "1 Si", "distance_Å": 1.89, "stretching_constant_eV_per_Å2": 9.6}], "principal_stiffnesses_against_moving_that_atom_alone_eV_per_Å2": {"O": [6.1, 11.6, 25.6], "C in the pure crystal": [25.0, 25.5, 25.5]}}, "HSE06": {"mean_conductivity_at_300_K_W_per_m_K": {"pure": 454, "1e17 per cm³": 450, "1e18 per cm³": 425, "1e19 per cm³": 322, "1e20 per cm³": 151, "1e21 per cm³": 47.5}, "defects_per_cm3_that_lower_it_by": {"a tenth": 1.8e+18, "half": 3.6e+19}, "with_1e20_defects_per_cm3": {"fall_at_300_K_percent": 67, "added_thermal_resistivity_at_300_K_m_K_per_kW": 4.4, "conductivity_at_300_K_with_part_of_the_scattering_W_per_m_K": {"the change of mass alone": 449, "the change of the bonds alone": 155}, "other_conductivities_W_per_m_K": {"across c, at 300 K": {"pure": 482, "with_defects": 152}, "along c, at 300 K": {"pure": 396, "with_defects": 151}, "at 200 K": {"pure": 973, "with_defects": 224}, "at 400 K": {"pure": 287, "with_defects": 118}, "at 600 K": {"pure": 165, "with_defects": 85.7}, "with boundaries that limit free paths to 20 nm, at 300 K": {"pure": 33.0, "with_defects": 25.1}, "with boundaries that limit free paths to 100 nm, at 300 K": {"pure": 98.2, "with_defects": 51.1}, "with boundaries that limit free paths to 1000 nm, at 300 K": {"pure": 251, "with_defects": 80.9}}, "below_which_half_of_the_heat_is_carried_by_relaxation_times_at_300_K": {"frequency_THz": {"pure": 5.1}, "free_path_nm": {"pure": 820}}, "mean_scattering_rates_of_phonons_at_300_K_per_ns": {"2 THz": {"by_their_mass_alone": 0.0014, "in_the_pure_crystal": 1.8}, "3 THz": {"by_their_mass_alone": 0.0073, "in_the_pure_crystal": 6.0}, "4 THz": {"by_their_mass_alone": 0.024, "in_the_pure_crystal": 5.9}, "6 THz": {"by_the_defects": 130, "by_their_mass_alone": 0.13, "by_their_bonds_alone": 120, "in_the_pure_crystal": 20}, "8 THz": {"by_the_defects": 110, "by_their_mass_alone": 0.72, "by_their_bonds_alone": 100, "in_the_pure_crystal": 30}, "12 THz": {"by_the_defects": 110, "by_their_mass_alone": 0.85, "by_their_bonds_alone": 99, "in_the_pure_crystal": 91}}}, "lowest_resonance": {"frequency_THz": 4.2}, "the_guest's_neighbours": [{"to": "1 Si", "distance_Å": 1.74, "stretching_constant_eV_per_Å2": 9.5}, {"to": "2 Si", "distance_Å": 1.83, "stretching_constant_eV_per_Å2": 4.4}, {"to": "1 Si"}], "C's_neighbours_in_the_pure_crystal": [{"to": "3 Si", "distance_Å": 1.88, "stretching_constant_eV_per_Å2": 10.8}, {"to": "1 Si", "distance_Å": 1.89, "stretching_constant_eV_per_Å2": 10.1}], "principal_stiffnesses_against_moving_that_atom_alone_eV_per_Å2": {"O": [8.4, 13.8, 22.1], "C in the pure crystal": [25.8, 26.3, 26.3]}}, "PBEsol": {"mean_conductivity_at_300_K_W_per_m_K": {"pure": 415, "1e17 per cm³": 412, "1e18 per cm³": 391, "1e19 per cm³": 300, "1e20 per cm³": 150, "1e21 per cm³": 51.4}, "defects_per_cm3_that_lower_it_by": {"a tenth": 2.1e+18, "half": 4.1e+19}, "with_1e20_defects_per_cm3": {"fall_at_300_K_percent": 64, "added_thermal_resistivity_at_300_K_m_K_per_kW": 4.2, "conductivity_at_300_K_with_part_of_the_scattering_W_per_m_K": {"the change of mass alone": 410, "the change of the bonds alone": 153}, "other_conductivities_W_per_m_K": {"across c, at 300 K": {"pure": 440, "with_defects": 151}, "along c, at 300 K": {"pure": 363, "with_defects": 149}, "at 200 K": {"pure": 888, "with_defects": 234}, "at 400 K": {"pure": 262, "with_defects": 114}, "at 600 K": {"pure": 151, "with_defects": 80.3}, "with boundaries that limit free paths to 20 nm, at 300 K": {"pure": 31.6, "with_defects": 23.8}, "with boundaries that limit free paths to 100 nm, at 300 K": {"pure": 92.0, "with_defects": 47.3}, "with boundaries that limit free paths to 1000 nm, at 300 K": {"pure": 230, "with_defects": 77.3}}, "below_which_half_of_the_heat_is_carried_by_relaxation_times_at_300_K": {"frequency_THz": {"pure": 4.9}, "free_path_nm": {"pure": 850}}, "mean_scattering_rates_of_phonons_at_300_K_per_ns": {"2 THz": {"by_their_mass_alone": 0.0016, "in_the_pure_crystal": 2.2}, "3 THz": {"by_their_mass_alone": 0.0084, "in_the_pure_crystal": 6.0}, "4 THz": {"by_their_mass_alone": 0.028, "in_the_pure_crystal": 5.8}, "6 THz": {"by_the_defects": 190, "by_their_mass_alone": 0.16, "by_their_bonds_alone": 170, "in_the_pure_crystal": 23}, "8 THz": {"by_the_defects": 100, "by_their_mass_alone": 0.93, "by_their_bonds_alone": 110, "in_the_pure_crystal": 35}, "12 THz": {"by_the_defects": 100, "by_their_mass_alone": 0.74, "by_their_bonds_alone": 110, "in_the_pure_crystal": 100}}}, "lowest_resonance": {"frequency_THz": 4.7}, "the_guest's_neighbours": [{"to": "1 Si", "distance_Å": 1.77, "stretching_constant_eV_per_Å2": 7.8}, {"to": "2 Si", "distance_Å": 1.85, "stretching_constant_eV_per_Å2": 3.8}, {"to": "1 Si", "stretching_constant_eV_per_Å2": 4.0}], "C's_neighbours_in_the_pure_crystal": [{"to": "3 Si", "distance_Å": 1.88, "stretching_constant_eV_per_Å2": 10.4}, {"to": "1 Si", "distance_Å": 1.9, "stretching_constant_eV_per_Å2": 9.7}], "principal_stiffnesses_against_moving_that_atom_alone_eV_per_Å2": {"O": [5.6, 11.6, 19.1], "C in the pure crystal": [23.9, 24.5, 24.5]}}}, "structure": {"host": {"cell_in_Å": {"r²SCAN": {"a": 3.076, "c": 10.071}, "HSE06": {"a": 3.069, "c": 10.048}, "PBEsol": {"a": 3.079, "c": 10.08}}, "sites_in_r²SCAN": [["Si", "2a", 0.0, 0.0, 0.0], ["Si", "2b", 0.3333, 0.6667, 0.25], ["C", "2a", 0.0, 0.0, 0.1874], ["C", "2b", 0.3333, 0.6667, 0.4381]], "starting_structure": "a calculated one from the Alexandria database"}, "the_guest's_place_in_r²SCAN_as_fractions_of_the_cell": [0.377, 0.492, 0.4], "nearby_atoms_in_r²SCAN_in_Å_from_the_guest_with_x_along_a_and_y_in_the_plane_of_a_and_b": [["O", 0.0, 0.0, 0.0], ["Si", -0.34, 0.37, -1.64], ["Si", -0.35, -1.43, 0.95], ["Si", 0.97, 1.39, 1.04], ["C", 1.18, -2.27, 0.37], ["C", -0.39, -1.38, -2.21], ["Si", -1.85, 1.5, 1.14], ["C", 2.61, 0.49, 0.41], ["C", 1.15, 1.34, -2.16], ["C", -1.92, -2.2, 0.36], ["Si", 1.16, -2.24, -1.53], ["Si", 2.67, 0.46, -1.49], ["C", -0.4, -1.27, 2.83], ["C", -1.89, 1.32, -2.1], ["Si", 2.67, -1.3, 1.01], ["Si", -1.94, -2.22, -1.54], ["C", 1.11, 3.15, 0.37]]}, "notes": {"on all the methods": ["These values are for this defect alone, spread at random, with no clusters or precipitates. The higher concentrations may be far more than the crystal can dissolve.", "In r²SCAN the guest has moved 0.7 Å off the site of the C that it replaces, so it isn't a plain substitution.", "Spin–orbit coupling is left out.", "In r²SCAN, the added resistivity at 1e20 per cm³ changes by 4.6% without the finest mesh of wavevectors, by relaxation times, and by 0.24% if the second neighbours' own force constants come from the strain alone.", "In the small supercell, one k-point leaves a force of up to 0.20 eV/Å in r²SCAN on the structure that was relaxed with several. So the defect feels its periodic images strongly there, and the other methods' differences from r²SCAN are less sure.", "The pure crystal's own force constants and scattering rates were calculated once beforehand, in 392 core-hours, which the runs below leave out."], "on r²SCAN": ["One distortion of the atoms around the defect is nearly unstable, with 4.3% of its stiffness in the pure crystal. Small errors in the force constants then matter much, so these values are rough."]}, "run_times": ["r²SCAN relaxation in VASP, 7 runs (72 to 256 atoms): 95 to 2,582 s each on 32 vCPUs (AMD EPYC, Intel Xeon).", "r²SCAN relaxation in VASP (72 atoms): 61 s on 16 vCPUs (AMD EPYC).", "r²SCAN force constants in VASP, 2 runs (72 atoms): 1,502 to 2,563 s each on 16 vCPUs (AMD EPYC).", "the change in the force constants, and the supercell's stability, 4 runs: 2 to 3 s each on 4 vCPUs (AMD EPYC, Intel Xeon).", "r²SCAN force constants in VASP, 5 runs (256 atoms): 1,560 to 2,063 s each on 32 vCPUs (AMD EPYC, Intel Xeon).", "the T-matrix, and the Boltzmann equation in phono3py, 3 runs: 235 to 254 s each on 16 vCPUs (Intel Xeon).", "the scattering's phase shifts, for any resonances, 3 runs: 89 to 95 s each on 16 vCPUs (AMD EPYC).", "HSE06 relaxation in VASP (72 atoms): 998 s on 16 vCPUs (Intel Xeon).", "HSE06 force constants in VASP (72 atoms): 1,270 s on 16 vCPUs (Intel Xeon).", "PBEsol relaxation in VASP (72 atoms): 153 s on 16 vCPUs (Intel Xeon).", "PBEsol force constants in VASP (72 atoms): 374 s on 16 vCPUs (Intel Xeon)."]}